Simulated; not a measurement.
{"material": "amorphous SiO₂/largely crystalline HfO₂ with an oxide layer of 75% Gd and 25% Sr", "family": "dipole layers between amorphous silica and largely crystalline hafnia", "design": {"dopant": "Sr", "codopant": "Gd", "share": 75}, "added_cations_1e14_per_cm2": {"Gd": 5.44, "Sr": 1.81}, "method": "Learned potentials made this structure. NEP89 quenched the two films, and PET-MAD relaxed them, and then, with every mass set to 25 u, melted the middle of the stack at 5000 K, held it at 3200 K for 4.5 ps, cooled it to 1400 K in 9 ps and then to 100 K, and relaxed it. r²SCAN in VASP at 420 eV (PAW, Γ point, dipole correction) then relaxed it for up to 12 steps, towards 0.12 eV/Å. Atoms tagged 0 stayed where the potentials put them, and those tagged 2 moved as one body. A threshold shift is the vacuum step of a blank, which is the same stack with a layer of HfO₂, less this stack's. The learned potential is poor for open 4f shells, so it melted Y in place of Gd, and only the DFT relaxation tells the two apart. There Gd is trivalent, with its 4f electrons held in the core, so their levels are left out of the gap. Our DFT code has no PAW file of Eu, Gd or Yb with 4f in the core, so VASP calculated these cells. The undoped ones are our DFT code's.", "check_against_measurements": "This method missed its check: for six elements, differences between mean shifts were 0.32 V off, where 0.25 was allowed and predicting no change gives 0.44. That supports a large change's direction, and not its size. The other quantities are unchecked. Measured with Gd alone, in other stacks: about −0.35 V from a cap of unknown dose, though +0.11 V without the gate's silicon overlayer (Caraveo-Frescas et al., Applied Physics Letters, 2012). Measured with Sr alone, in other stacks: the most negative of five caps of unknown dose (Kirsch et al., Applied Physics Letters, 2008), whose shifts were 0.25 to 0.6 V in size (Sivasubramani et al., VLSI Symposium 2007).", "limits": "There is no silicon channel, gate metal or fixed charge, and the layer was put at the interface by hand. The potentials have no explicit long-range electrostatics. PET-MAD's energies favour large dipoles more than r²SCAN's do, so it probably exaggerates differences between layers. The slab's free faces can set its gap. The melt's height is fixed by an assumed volume for each oxide, which the added thickness mostly repeats.", "note": "This is one small glass. Its step scatters from glass to glass by 0.6 to 1.2 V, depending on the layer, so only the mean of many is a prediction. A state's shares are of its weight inside VASP's PAW spheres, and another division would give other shares.", "zero_of_the_shifts": "The blank only adds HfO₂ to HfO₂, which should shift nothing, yet its vacuum step lies 0.26 ± 0.05 V from that of the stack with no layer, for an unknown cause. So the zero of these shifts is unsure by about that much, and those from the blank were mostly more negative than the measured ones.", "threshold_shift_of_all_cells_V": {"mean": -0.618, "standard_error": 0.074, "cells": 128, "mean_from_the_stack_with_no_layer": -0.353}, "r2SCAN": {"vacuum_step_hafnia_less_silica_eV": -1.538, "slab_gap_eV": 3.996, "highest_filled_state_shares": {"O": 0.98, "Si": 0.01, "Hf": 0.0, "Gd": 0.0, "Sr": 0.02}, "lowest_empty_state_shares": {"O": 0.14, "Si": 0.0, "Hf": 0.86, "Gd": 0.0, "Sr": 0.0}, "threshold_shift_V": 0.12, "largest_force_left_eV_per_angstrom": 0.068, "dopants": {"Gd": {"effective_coordination_number": 5.59, "oxygen_bond_angstrom": 2.31, "share_of_its_oxygens_on_Si": 0.5, "share_of_its_oxygens_on_Hf": 0.58}, "Sr": {"effective_coordination_number": 4.36, "oxygen_bond_angstrom": 2.527, "share_of_its_oxygens_on_Si": 0.7, "share_of_its_oxygens_on_Hf": 0.4}}, "Si_O_Si_bridges": 41, "oxygens_on_one_Si": 14, "O_O_bonds": 0}, "structure_from_the_learned_potentials": {"cell_angstrom": [10.5, 10.5, 29.0], "elements": "O O O O O O Si O O O O O Si Si O O Si O O Si O O Si Si O O O Si O Si Si O O O O O Si O O O Si O O Si Si Si O Si Si Si Si Si O O Si Si O O O O O Si O O Si O O O O O O O Hf O Hf Hf O Hf Hf Hf O Hf O O O O O O O Hf Hf O Hf Hf O O O O Hf O O O Hf O O O O Hf O O O O O Hf O O O Hf Hf Hf O Hf O O O Hf Hf O O O O O O O O O O Hf Hf O O O Hf O O O O O O Gd O Sr O Gd O Gd Gd O O Gd Gd O Sr", "tags": "1101110100001111010000111111010101100110101000101111100111111001100000012111212122221221212121112122112121121112211121111222212211221222212111221111111111111111111", "positions_angstrom": [[6.26, 3.312, 11.11], [1.848, 7.674, 11.926], [5.738, 10.232, 6.18], [2.752, 3.393, 11.714], [5.382, 10.419, 16.342], [3.908, 10.356, 10.818], [6.43, 6.566, 7.408], [7.448, 7.167, 12.063], [1.25, 0.537, 7.293], [0.655, 1.933, 5.173], [3.642, 8.702, 6.618], [6.142, 5.999, 8.93], [4.398, 9.948, 12.343], [4.678, 6.104, 9.709], [10.042, 1.3, 8.964], [5.63, 6.539, 13.876], [0.728, 7.141, 7.809], [1.869, 2.403, 9.528], [9.621, 7.134, 5.262], [8.644, 1.46, 8.147], [10.139, 5.967, 7.567], [3.02, 0.403, 5.5], [3.093, 3.329, 10.13], [8.619, 0.731, 12.111], [7.51, 4.333, 13.732], [8.324, 1.863, 11.013], [10.222, 1.01, 12.327], [8.559, 8.332, 12.348], [0.461, 9.756, 5.067], [7.064, 2.629, 16.603], [0.999, 1.764, 8.33], [3.632, 4.807, 9.644], [2.16, 6.698, 7.157], [0.892, 7.366, 9.424], [6.141, 0.79, 9.961], [4.944, 6.432, 6.694], [1.363, 0.512, 5.676], [7.619, 2.581, 8.768], [9.886, 7.783, 11.66], [7.773, 0.113, 7.921], [4.557, 0.749, 9.589], [8.379, 9.39, 5.751], [4.955, 0.701, 13.21], [7.14, 9.61, 6.808], [4.124, 10.233, 6.557], [3.674, 7.267, 7.329], [5.501, 8.768, 12.314], [10.28, 2.947, 6.157], [0.642, 6.963, 11.0], [5.857, 7.179, 12.399], [0.595, 0.698, 13.667], [6.944, 2.22, 10.186], [1.197, 3.759, 13.972], [0.056, 8.493, 7.214], [9.87, 8.713, 5.761], [1.89, 8.412, 13.368], [0.756, 9.569, 13.776], [0.448, 5.417, 11.225], [4.276, 2.329, 9.729], [8.686, 6.493, 15.854], [10.294, 1.301, 14.883], [9.252, 5.818, 6.21], [8.962, 2.128, 6.695], [4.974, 6.398, 11.274], [2.425, 3.013, 13.254], [9.746, 4.379, 5.566], [3.961, 7.389, 8.924], [6.796, 8.162, 7.471], [7.65, 5.815, 6.616], [4.055, 0.388, 8.051], [0.745, 3.134, 7.473], [2.093, 1.377, 13.425], [5.211, 6.704, 22.402], [4.825, 4.185, 19.509], [3.458, 2.846, 19.868], [7.061, 5.575, 15.17], [5.21, 2.82, 23.876], [7.123, 8.537, 19.819], [3.46, 4.116, 23.506], [9.021, 0.154, 18.021], [1.711, 2.82, 23.878], [6.962, 9.367, 23.503], [10.461, 0.337, 22.117], [6.96, 2.866, 21.921], [7.182, 4.814, 19.188], [5.213, 8.072, 23.874], [5.21, 0.012, 23.928], [2.062, 1.144, 16.372], [3.459, 2.865, 21.921], [1.606, 5.588, 18.463], [3.461, 9.366, 23.503], [9.027, 9.567, 19.815], [6.958, 4.116, 23.506], [0.06, 2.896, 19.778], [5.186, 9.387, 19.916], [3.445, 6.629, 18.306], [3.461, 0.338, 22.114], [8.644, 2.134, 20.086], [8.709, 6.702, 22.404], [10.464, 8.117, 21.917], [1.774, 9.423, 19.977], [0.082, 1.656, 18.158], [10.461, 9.364, 23.505], [1.677, 1.582, 20.204], [3.462, 5.589, 22.116], [0.176, 7.006, 18.002], [1.863, 4.103, 19.814], [1.71, 6.702, 22.401], [0.307, 9.562, 17.856], [1.944, 4.565, 16.807], [6.02, 2.321, 15.4], [8.711, 8.071, 23.875], [8.71, 0.013, 23.933], [6.772, 3.032, 19.83], [10.226, 4.37, 18.494], [6.293, 2.284, 18.007], [10.462, 2.864, 21.924], [1.868, 0.318, 18.354], [0.096, 8.274, 19.716], [5.417, 5.868, 18.518], [1.693, 7.432, 14.634], [5.212, 1.453, 22.403], [3.462, 8.115, 21.919], [1.71, 5.262, 23.929], [5.21, 5.262, 23.93], [5.162, 0.262, 18.366], [1.711, 1.452, 22.405], [8.712, 2.822, 23.878], [7.768, 4.084, 16.545], [6.866, 7.321, 18.262], [8.707, 5.262, 23.932], [6.959, 5.588, 22.116], [1.678, 6.879, 20.25], [6.964, 8.117, 21.918], [1.71, 8.071, 23.872], [6.963, 0.34, 22.116], [1.712, 0.012, 23.931], [3.474, 8.214, 19.749], [10.46, 4.116, 23.507], [3.577, 1.634, 18.312], [5.183, 6.919, 20.296], [8.805, 7.041, 20.186], [8.713, 1.454, 22.407], [10.458, 5.588, 22.118], [7.719, 1.172, 13.382], [3.248, 9.322, 13.338], [5.236, 1.665, 20.309], [3.454, 9.542, 18.106], [8.596, 8.674, 13.945], [7.307, 10.393, 15.145], [3.82, 3.217, 14.084], [3.361, 5.639, 15.165], [5.489, 5.527, 16.49], [0.645, 2.809, 16.199], [8.633, 9.41, 16.523], [8.691, 5.897, 18.082], [6.038, 2.806, 13.188], [8.206, 1.468, 16.564], [8.259, 9.754, 11.603], [10.124, 8.151, 15.659], [3.924, 1.117, 15.239], [7.095, 10.247, 18.595], [9.635, 3.931, 12.344]]}, "structure_after_r2SCAN": {"cell_angstrom": [10.5, 10.5, 29.0], "elements": "O O O O O O Si O O O O O Si Si O O Si O O Si O O Si Si O O O Si O Si Si O O O O O Si O O O Si O O Si Si Si O Si Si Si Si Si O O Si Si O O O O O Si O O Si O O O O O O O Hf O Hf Hf O Hf Hf Hf O Hf O O O O O O O Hf Hf O Hf Hf O O O O Hf O O O Hf O O O O Hf O O O O O Hf O O O Hf Hf Hf O Hf O O O Hf Hf O O O O O O O O O O Hf Hf O O O Hf O O O O O O Gd O Sr O Gd O Gd Gd O O Gd Gd O Sr", "tags": "1101110100001111010000111111010101100110101000101111100111111001100000012111212122221221212121112122112121121112211121111222212211221222212111221111111111111111111", "positions_angstrom": [[6.271, 3.396, 10.982], [1.995, 7.612, 11.818], [5.738, 10.232, 6.18], [2.838, 3.406, 11.681], [5.506, 10.317, 16.21], [3.95, 10.328, 10.788], [6.43, 6.566, 7.408], [7.518, 7.152, 11.836], [1.25, 0.537, 7.293], [0.655, 1.933, 5.173], [3.642, 8.702, 6.618], [6.142, 5.999, 8.93], [4.489, 9.917, 12.291], [4.677, 6.097, 9.693], [10.041, 1.301, 8.959], [5.808, 6.529, 13.776], [0.728, 7.141, 7.809], [1.865, 2.408, 9.525], [9.621, 7.134, 5.262], [8.644, 1.46, 8.147], [10.139, 5.967, 7.567], [3.02, 0.403, 5.5], [3.104, 3.34, 10.089], [8.7, 0.692, 11.927], [7.636, 4.272, 13.565], [8.336, 1.881, 10.902], [10.308, 0.967, 12.119], [8.648, 8.284, 12.192], [0.461, 9.756, 5.067], [7.238, 2.536, 16.431], [0.999, 1.764, 8.33], [3.642, 4.809, 9.589], [2.16, 6.698, 7.157], [0.92, 7.396, 9.396], [6.154, 0.822, 9.945], [4.944, 6.432, 6.694], [1.363, 0.512, 5.676], [7.603, 2.61, 8.682], [10.004, 7.636, 11.669], [7.773, 0.113, 7.921], [4.571, 0.747, 9.572], [8.379, 9.39, 5.751], [5.035, 0.667, 13.156], [7.14, 9.61, 6.808], [4.124, 10.233, 6.557], [3.674, 7.267, 7.329], [5.626, 8.769, 12.238], [10.28, 2.947, 6.157], [0.77, 6.899, 10.943], [5.96, 7.173, 12.29], [0.67, 0.612, 13.463], [6.941, 2.27, 10.103], [1.167, 3.643, 13.849], [0.056, 8.493, 7.214], [9.87, 8.713, 5.761], [2.021, 8.348, 13.255], [0.849, 9.485, 13.562], [0.652, 5.336, 11.09], [4.271, 2.323, 9.69], [8.837, 6.412, 15.643], [10.328, 1.137, 14.689], [9.252, 5.818, 6.21], [8.962, 2.128, 6.695], [4.979, 6.394, 11.254], [2.46, 2.962, 13.185], [9.746, 4.379, 5.566], [3.961, 7.389, 8.924], [6.796, 8.162, 7.471], [7.65, 5.815, 6.616], [4.055, 0.388, 8.051], [0.745, 3.134, 7.473], [2.162, 1.316, 13.271], [5.35, 6.534, 22.151], [4.953, 4.015, 19.279], [3.596, 2.675, 19.615], [7.216, 5.506, 14.991], [5.349, 2.65, 23.625], [7.25, 8.391, 19.602], [3.599, 3.946, 23.255], [9.125, 0.018, 17.855], [1.85, 2.651, 23.627], [7.1, 9.197, 23.252], [10.6, 0.167, 21.866], [7.099, 2.696, 21.67], [7.303, 4.66, 18.983], [5.352, 7.902, 23.622], [5.349, -0.158, 23.677], [2.048, 0.986, 16.206], [3.597, 2.695, 21.67], [1.746, 5.412, 18.237], [3.599, 9.197, 23.252], [9.165, 9.383, 19.603], [7.097, 3.946, 23.255], [0.209, 2.731, 19.56], [5.305, 9.204, 19.701], [3.58, 6.461, 18.063], [3.599, 0.168, 21.863], [8.778, 1.983, 19.856], [8.847, 6.532, 22.153], [10.603, 7.947, 21.666], [1.893, 9.241, 19.743], [0.201, 1.463, 18.016], [10.6, 9.194, 23.254], [1.844, 1.418, 19.973], [3.6, 5.419, 21.866], [0.345, 6.846, 17.783], [2.006, 3.92, 19.572], [1.849, 6.532, 22.15], [0.419, 9.406, 17.631], [2.091, 4.387, 16.609], [6.171, 2.242, 15.256], [8.85, 7.901, 23.624], [8.849, -0.157, 23.682], [6.901, 2.887, 19.613], [10.38, 4.173, 18.243], [6.442, 2.162, 17.813], [10.6, 2.694, 21.673], [1.978, 0.158, 18.122], [0.232, 8.101, 19.49], [5.555, 5.705, 18.326], [1.834, 7.373, 14.52], [5.35, 1.283, 22.152], [3.6, 7.946, 21.668], [1.849, 5.092, 23.678], [5.349, 5.092, 23.679], [5.291, 0.115, 18.198], [1.849, 1.282, 22.154], [8.851, 2.652, 23.627], [7.975, 3.978, 16.34], [6.979, 7.187, 18.059], [8.846, 5.092, 23.681], [7.098, 5.418, 21.865], [1.817, 6.701, 20.017], [7.103, 7.947, 21.667], [1.849, 7.901, 23.621], [7.102, 0.17, 21.864], [1.85, -0.158, 23.68], [3.596, 8.048, 19.506], [10.598, 3.946, 23.256], [3.72, 1.495, 18.017], [5.293, 6.747, 20.07], [8.946, 6.872, 19.966], [8.851, 1.284, 22.156], [10.597, 5.419, 21.867], [7.799, 1.099, 13.202], [3.369, 9.259, 13.288], [5.351, 1.501, 20.066], [3.576, 9.397, 17.902], [8.625, 8.628, 13.783], [7.385, 10.288, 14.953], [3.841, 3.18, 14.045], [3.525, 5.614, 15.08], [5.678, 5.367, 16.317], [0.579, 2.7, 16.038], [8.683, 9.293, 16.393], [8.83, 5.746, 17.86], [6.085, 2.761, 13.057], [8.39, 1.385, 16.427], [8.419, 9.698, 11.397], [10.268, 8.1, 15.525], [3.999, 1.093, 15.217], [7.218, 10.143, 18.474], [9.711, 3.89, 12.14]]}, "run_times": ["melt and quench of 2 cells with the learned potential PET-MAD, 64 runs (163 atoms): 2,127 to 6,183 s each on 4 vCPUs (AMD EPYC, Intel Xeon).", "r²SCAN relaxation in VASP, 128 runs (163 atoms): 764 to 6,133 s each on 16 vCPUs (AMD EPYC, Intel Xeon).", "HSE06 single point in VASP, 4 runs (163 atoms): 1,410 to 1,821 s each on 16 vCPUs (AMD EPYC, Intel Xeon)."]}